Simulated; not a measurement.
{"title": "HF replacing H on (*Ge)₂(*GeH)GeH, with a second HF as the proton's relay, on Ge(100)-(2×1), with one H on each dimer atom", "sort": "exchange of an end group", "process": "chemical etching, by neutral molecules or atoms in a vacuum, with no ions, light or solvent", "equation": "(*Ge)₂(*GeH)GeH + HF(g) + HF(g) → (*Ge)₂(*GeH)GeF + HF(g) + H₂(g)", "notation": "A star marks an atom that is bound to the rest of the solid, a dot a dangling bond, and (g) one molecule or atom in the gas.", "surface": "Ge(100)-(2×1), with one H on each dimer atom.", "molecules": ["HF, hydrogen fluoride"], "series": [{"series": "A molecule breaks one of a surface atom's bonds (the etchant: HF; the surface: Ge(100)-(2×1), with one H on each dimer atom; the site: 1; the bond: to H; the atom's end groups: H; the atom's bonds to the solid: 3)", "what_changes": "the proton's relay", "here": "HF"}, {"series": "A molecule breaks one of a surface atom's bonds (the etchant: HF; the proton's relay: HF; the atom's end groups: H; the atom's bonds to the solid: 3; the kind of bond: an end group's)", "what_changes": "the surface and its site", "here": "Ge(100)-(2×1), with one H on each dimer atom; site 1; (*Ge)₂(*GeH)GeH; bond to H"}], "method": {"slab": "The slab was cut from the bulk crystal, with 7 atomic layers and an H-capped back. The lowest 2 layers and their H are held. For this record DFT relaxed all but the 32 held atoms of the slab's 80 (Ge₅₆H₂₄), in a periodic cell of 11.31 by 11.31 Å at 90° (1.28 nm²) that is 27.5 Å high. The cell's sides and the held atoms' places were set beforehand, with our DFT code, another plane-wave PAW code.", "dft": "Plane-wave PAW DFT in VASP 6.6.1, with a cutoff of 500 eV, a 2×2 mesh of k-points shifted from Γ by 0.5 and 0.5 of a step, Gaussian smearing of 0.01 eV and a dipole correction. Each gas is one molecule in a box, at the same cutoff. The PAW datasets are VASP's F_GW_new, Ge_GW, Ge_d and H_GW, whose projectors are applied in real space on slabs. Of an element's two, the one with the d shell as valence is for its atoms in the bonds that the search named, those that leave, those bound to N, O or F before the step, and a gas's. Structures were converged on r²SCAN+rVV10's own forces, to 0.03 eV/Å unless a doubt says otherwise, by our optimiser, in which a learned potential only chooses the next point. Each energy is then a single point from a fresh start, with its total moment held at a whole number. Where a closed shell on a slab had orbitals that polarise easily, or a narrow gap, a start with opposed moments was tried too, and a triplet if that won, if the gap was narrow or, in r²SCAN+rVV10, if one atom had filled and empty levels close together. A molecule with a small gap was tried at other total moments. Other methods began from r²SCAN+rVV10's moments, and on a slab kept an open shell's total. The lowest state is given, and that search can miss a lower one. The values in HSE06-D3(BJ), rev-vdW-DF2 and RPBE are such single points on r²SCAN+rVV10's structures, and not those methods' own minima or saddles. RPBE has no dispersion term, so can put a state that dispersion binds, as it does a large adsorbed molecule, far too high. Short launches in RPBE start each run, seed its spins, and print the charges of r²SCAN+rVV10's orbitals, which they then hold still. Their energies and forces, of which VASP can warn, aren't used. HSE06's exact exchange is on VASP's coarser grid (PRECFOCK = Fast), which by an estimate puts about 1% of such cases off by 0.02 to 0.05 eV, or over 10% of a small value.", "search": "Paths were searched with the potential PET-MAD (PET-MAD-S 1.6, learned from r²SCAN without spin), with D3(BJ) added. From 1 choice of reacting atoms it relaxed 179 poses with the bonds half made, tried to climb from 26 of them to saddles, and drove the bonds from 16 other starts, and found 42 paths, repeats included. 5 of the lowest paths were then tried in DFT. The record gives one that runs downhill from the gas if there is one, and otherwise the lowest, preferring those without side reactions. Each saddle has a negative curvature in DFT, and was followed down on both sides. A lower path, or another reaction altogether, may exist. Any barrier between the gas and the path's start wasn't searched for in DFT. Beside those counts, a second search from 40 new starts, with another learned potential, offered DFT two further paths. The lowest product was also sought by a second search, from new starts.", "clusters": "A value “on a cluster” is the slab's in HSE06-D3(BJ), plus the named method's less HSE06-D3(BJ)'s on H12F2Ge4, which is cut from each structure around the reacting atoms, with H on its 8 cut bonds. A gas is its own cluster. Those runs are PySCF's, all-electron and scalar-relativistic (X2C), with density fitting and no counterpoise correction. The functionals are in x2c-TZVPPall with added diffuse functions, and the VV10 and rVV10 terms are evaluated on densities that were converged without them. CCSD(T) is on restricted Hartree–Fock orbitals in x2c-TZVPPall, with a frozen core, and without the empty natural orbitals that MP2 and HSE06 hardly fill. MP2 adds those orbitals and the step to x2c-QZVPPall with diffuse functions, without extrapolating. Whatever the cluster leaves out, such as most of a molecule's binding by dispersion, stays the hybrid's. As a test of the cut, the change from r²SCAN+rVV10 to HSE06-D3(BJ) in the barrier differs by 0.02 eV between cluster and slab, or 2% of that value. In six steps of deposition, ωB97M-V's values on a cluster lay a mean 0.07 eV (6%) from its values on the whole slab in our DFT code, mostly binding more, and 0.19 eV (25%) for one adsorption.", "zero_point_terms": "They are harmonic, from the vibrations of 10 atoms at and around the reacting bonds, with all the others held. DFT's are from central differences of 0.03 Å, which soften the turning of an X–H, so that a free H₂'s or HF's reads up to about 200i cm⁻¹. "}, "known_errors": ["Where 17 saddles from the same search were set against experiments, mostly for small molecules on silicon and metals, r²SCAN+rVV10's energy from the gas was off by 0.38 eV on average (70% of their mean size), and too low in 16. Against seven measured activation energies of eliminations from silanes, halodisilanes and germanes in the gas, r²SCAN+rVV10 with zero-point terms was off by 0.18 eV on average (8%), and missed our mark on the changes between like reactions (0.28 eV off, or about 100% of their mean size). On those molecules ωB97M-V (7%) and CCSD(T) (5%) met our marks. The highest step of one atom's removal didn't predict the measured activation energies of eight whole etches of Si and SiO₂, and missed our mark. Three of those, all by halogens or their atoms, had a stage for which no path to a stable product was found, and the other five were off by 0.8 eV on average (about 80%). These checks, and any counts of repeated searches, are from calculations in our DFT code, another code. The quickest 26 of 28 steps that were searched afresh in both codes had the same sort of outcome, though in one a search found only a part of the path. Their r²SCAN+rVV10 barriers and other energies differed by a mean 0.018 eV (under 2%), and by at most 0.05 eV but for two reaction energies (0.13 and 0.28 eV), whose searches probably found different products. The other 2 weren't compared.", "In a random 44 steps with a whole barrier, a harder search from another seed moved that by a mean 0.04 eV (3%), and lowered no highest saddle by over 0.05 eV, but in two it found only a barrier 0.3 or 0.5 eV (5 or 48%) higher. Of eight with a partial or stray path, it lowered one by 1.05 eV (75% of those barriers' mean). Of 11 with no barrier, it gave a saddle in one. ", "Energies are electronic ones, extrapolated to no smearing, with no zero-point, thermal or entropy terms and no spin–orbit coupling. They hold for this slab and coverage, and the slab's size wasn't varied for this case."], "reacting_bonds": {"mechanism_searched": "The reacting Ge atom gains F, and the H atom from which it parts gains H. The proton goes by way of a second HF, which takes it and gives up one of its own.", "site_and_mechanism": "by a relay", "bonds_to_form": ["Ge49–F81", "F83–H82", "H73–H84"], "bonds_to_break": ["F81–H82", "F83–H84", "Ge49–H73"]}, "outcome": "One saddle was found on the path.", "values": [{"quantity": "barrier", "definition": "The energy of the saddle less that of the path's start.", "eV": {"r²SCAN+rVV10": 1.12, "CCSD(T) on a cluster": 1.48, "HSE06-D3(BJ)": 1.29, "rev-vdW-DF2": 0.94, "RPBE": 1.26, "ωB97M-V on a cluster": 1.24}, "agreement": "The slab's 3 methods with dispersion span 0.35 eV, or 31% of r²SCAN+rVV10's value.", "zero_point_term_to_add_eV": {"r²SCAN+rVV10": -0.12}}, {"quantity": "saddle's energy from the gas", "definition": "The energy of the saddle less that of the reactants apart. It's negative where the saddle lies below the gas's level.", "eV": {"r²SCAN+rVV10": 0.5, "CCSD(T) on a cluster": 1.08, "HSE06-D3(BJ)": 0.78, "rev-vdW-DF2": 0.39, "RPBE": 1.19, "ωB97M-V on a cluster": 0.78}, "agreement": "The slab's 3 methods with dispersion agree on the sign, and span 0.39 eV, or 78% of r²SCAN+rVV10's value. RPBE, without dispersion, has the same sign as r²SCAN+rVV10.", "zero_point_term_to_add_eV": {"r²SCAN+rVV10": 0.0}}, {"quantity": "reverse barrier", "definition": "The energy of the saddle less that of the path's end.", "eV": {"r²SCAN+rVV10": 1.48, "CCSD(T) on a cluster": 1.82, "HSE06-D3(BJ)": 1.56, "rev-vdW-DF2": 1.36, "RPBE": 1.69, "ωB97M-V on a cluster": 1.63}, "agreement": "The slab's 3 methods with dispersion span 0.20 eV, or 14% of r²SCAN+rVV10's value.", "zero_point_term_to_add_eV": {"r²SCAN+rVV10": -0.01}}, {"quantity": "adsorption energy", "definition": "The energy of the path's start less that of the reactants apart. It's negative where the gas binds, before it reacts. Only places near the reacting sites were searched.", "eV": {"r²SCAN+rVV10": -0.62, "CCSD(T) on a cluster": -0.4, "HSE06-D3(BJ)": -0.51, "rev-vdW-DF2": -0.54, "RPBE": -0.07, "ωB97M-V on a cluster": -0.46}, "agreement": "The slab's 3 methods with dispersion agree on the sign, and span 0.11 eV, or 18% of r²SCAN+rVV10's value. RPBE, without dispersion, has the same sign as r²SCAN+rVV10.", "zero_point_term_to_add_eV": {"r²SCAN+rVV10": 0.12}}, {"quantity": "reaction energy", "definition": "The energy of the products apart less that of the reactants apart. It's negative where the step releases energy. The surface after was relaxed from this path's end, and may not be in its lowest form.", "eV": {"r²SCAN+rVV10": -0.37, "CCSD(T) on a cluster": -0.22, "HSE06-D3(BJ)": -0.21, "rev-vdW-DF2": -0.4, "RPBE": -0.33, "ωB97M-V on a cluster": -0.28}, "agreement": "The slab's 3 methods with dispersion agree on the sign, and span 0.19 eV, or 51% of r²SCAN+rVV10's value. RPBE, without dispersion, has the same sign as r²SCAN+rVV10.", "zero_point_term_to_add_eV": {"r²SCAN+rVV10": -0.12}}, {"quantity": "reaction energy before anything leaves", "definition": "The energy of the path's end less that of the reactants apart.", "eV": {"r²SCAN+rVV10": -0.99, "CCSD(T) on a cluster": -0.74, "HSE06-D3(BJ)": -0.78, "rev-vdW-DF2": -0.97, "RPBE": -0.51, "ωB97M-V on a cluster": -0.85}, "agreement": "The slab's 3 methods with dispersion agree on the sign, and span 0.21 eV, or 21% of r²SCAN+rVV10's value. RPBE, without dispersion, has the same sign as r²SCAN+rVV10.", "zero_point_term_to_add_eV": {"r²SCAN+rVV10": 0.0}}, {"quantity": "desorption energy of what leaves", "definition": "The energy of the products apart less that of the path's end. It includes the surface's relaxation afterwards, and no barrier to it was searched for.", "eV": {"r²SCAN+rVV10": 0.61, "CCSD(T) on a cluster": 0.53, "HSE06-D3(BJ)": 0.56, "rev-vdW-DF2": 0.57, "RPBE": 0.18, "ωB97M-V on a cluster": 0.57}, "agreement": "The slab's 3 methods with dispersion agree on the sign, and span 0.05 eV, or 8% of r²SCAN+rVV10's value. RPBE, without dispersion, has the same sign as r²SCAN+rVV10.", "zero_point_term_to_add_eV": {"r²SCAN+rVV10": -0.13}}], "rate_constants": {"about": "log₁₀ of rates in s⁻¹ over one saddle at one site, by harmonic transition-state theory. Each takes its method's energies, and r²SCAN+rVV10's quantum vibrations of the atoms that the zero-point terms cover, with those under 50 cm⁻¹ raised to that. The spread is that of the methods with dispersion. It isn't the whole error, since tunnelling, other paths, anharmonic motion and the other atoms' entropy are left out. None is given where a barrier is too low for the theory, or from a molecule that the method binds by under 3kT. They haven't been checked against measurements, and aren't rates of growth or etching.", "tables": [{"of": "From the path's start over the saddle. The molecule can desorb instead, so this doesn't rank gases by how readily they react.", "rates": [{"celsius": 25, "log10_per_second": {"r²SCAN+rVV10": -4.6, "CCSD(T) on a cluster": -10.6, "HSE06-D3(BJ)": -7.5, "rev-vdW-DF2": -1.5, "RPBE": null, "ωB97M-V on a cluster": -6.7}, "spread_in_decades": 9.1}, {"celsius": 250, "log10_per_second": {"r²SCAN+rVV10": 2.7, "CCSD(T) on a cluster": -0.7, "HSE06-D3(BJ)": 1.1, "rev-vdW-DF2": 4.5, "RPBE": null, "ωB97M-V on a cluster": 1.5}, "spread_in_decades": 5.2}, {"celsius": 600, "log10_per_second": {"r²SCAN+rVV10": 6.6, "CCSD(T) on a cluster": 4.6, "HSE06-D3(BJ)": 5.6, "rev-vdW-DF2": 7.7, "RPBE": null, "ωB97M-V on a cluster": 5.9}, "spread_in_decades": 3.1}]}, {"of": "Backwards from the path's end over the saddle. The molecule can desorb instead, so this doesn't rank gases by how readily they react.", "rates": [{"celsius": 25, "log10_per_second": {"r²SCAN+rVV10": -13.2, "CCSD(T) on a cluster": -18.9, "HSE06-D3(BJ)": -14.4, "rev-vdW-DF2": -11.1, "RPBE": null, "ωB97M-V on a cluster": -15.7}, "spread_in_decades": 7.8}, {"celsius": 250, "log10_per_second": {"r²SCAN+rVV10": -2.8, "CCSD(T) on a cluster": -6.1, "HSE06-D3(BJ)": -3.5, "rev-vdW-DF2": -1.7, "RPBE": null, "ωB97M-V on a cluster": -4.3}, "spread_in_decades": 4.4}, {"celsius": 600, "log10_per_second": {"r²SCAN+rVV10": 2.6, "CCSD(T) on a cluster": 0.6, "HSE06-D3(BJ)": 2.2, "rev-vdW-DF2": 3.3, "RPBE": null, "ωB97M-V on a cluster": 1.7}, "spread_in_decades": 2.7}]}]}, "notes": ["A separate search over sites and conformers found no product of this equation alone that lies more than 0.05 eV below this path's."], "states": {"about": "All of these are r²SCAN+rVV10's, unless a key names another method. An atom's number is its place in the cell, and a bonded neighbour is any atom within about 1.3 times the sum of the covalent radii, which at a saddle can be a mere contact. Energies count from the surface before the step, with any arriving gas far away. An imaginary wavenumber is from DFT's curvature along a direction that the optimiser's model gave, so its size is roughly a lower limit. Stiff vibrations are the harmonic ones above 1300 cm⁻¹, of the atoms around the reacting bonds alone. A slab's gap and edges are those of the whole thin slab at its k-points, surface states and underside included, so they aren't the material's own. Those points omit Γ, so they can overstate even the slab's gap, and serve only to compare states. Where a molecule has no bound empty level, its LUMO is a state of its box. The dipole is the whole cell's, and is positive where its positive end is on top. Bader's charges are left out where their basins were doubtful, and on a slab with covalent bonds between like atoms, where their signs can mislead. Hirshfeld's are on another scale, and are usually several times smaller. ", "in_order": [{"state": "the surface before the step", "is": "a minimum", "lengths_Å": {"Ge49–H73": 1.54}, "stiff_vibrations_per_cm": [2051, 2076], "bonded_neighbours_Å": {"Ge49": "H73 1.54, Ge41 2.45, Ge42 2.45, Ge52 2.50", "H73": "Ge49 1.54"}, "hirshfeld_charges_e": {"Ge49": 0.06, "H73": -0.06}, "gap_eV": {"r²SCAN+rVV10": 1.39, "HSE06-D3(BJ)": 1.74}, "band_edges_from_the_vacuum_eV": {"r²SCAN+rVV10": {"highest_filled": -4.92, "lowest_empty": -3.54}, "HSE06-D3(BJ)": {"highest_filled": -5.11, "lowest_empty": -3.36}}, "dipole_e_Å": -0.02}, {"state": "the first arriving gas", "is": "a molecule of HF", "lengths_Å": {"F81–H82": 0.92}, "stiff_vibrations_per_cm": [4055], "bonded_neighbours_Å": {"F81": "H82 0.92", "H82": "F81 0.92"}, "hirshfeld_charges_e": {"F81": -0.22, "H82": 0.22}, "homo_lumo_gap_eV": {"r²SCAN+rVV10": 9.72, "HSE06-D3(BJ)": 10.73}}, {"state": "the second arriving gas", "is": "a molecule of HF", "lengths_Å": {"F83–H84": 0.92}, "stiff_vibrations_per_cm": [4055], "bonded_neighbours_Å": {"F83": "H84 0.92", "H84": "F83 0.92"}, "hirshfeld_charges_e": {"F83": -0.22, "H84": 0.22}, "homo_lumo_gap_eV": {"r²SCAN+rVV10": 9.72, "HSE06-D3(BJ)": 10.73}}, {"state": "the path's start", "is": "a minimum", "energy_eV": -0.62, "lengths_Å": {"Ge49–F81": 3.83, "F83–H82": 1.67, "H73–H84": 1.45, "F81–H82": 0.94, "F83–H84": 0.95, "Ge49–H73": 1.57}, "stiff_vibrations_per_cm": [1894, 2080, 3340, 3642], "bonded_neighbours_Å": {"Ge49": "H73 1.57, Ge42 2.45, Ge41 2.45, Ge52 2.49", "H73": "Ge49 1.57", "F81": "H82 0.94", "H82": "F81 0.94", "F83": "H84 0.95", "H84": "F83 0.95"}, "hirshfeld_charges_e": {"Ge49": 0.06, "H73": -0.06, "F81": -0.19, "H82": 0.14, "F83": -0.14, "H84": 0.14}, "gap_eV": {"r²SCAN+rVV10": 1.38, "HSE06-D3(BJ)": 1.74}, "dipole_e_Å": -0.08}, {"state": "the saddle", "is": "a saddle", "energy_eV": 0.5, "lengths_Å": {"Ge49–F81": 2.75, "F83–H82": 1.08, "H73–H84": 0.8, "F81–H82": 1.2, "F83–H84": 1.77, "Ge49–H73": 2.03}, "angles_deg": {"H82–F81–Ge49": 86, "H73–Ge49–F81": 74, "F81–H82–F83": 171, "H84–F83–H82": 80, "F83–H84–H73": 174, "Ge49–H73–H84": 93}, "stiff_vibrations_per_cm": [1685, 2084, 3552], "bonded_neighbours_Å": {"Ge49": "Ge41 2.42, Ge42 2.42, Ge52 2.52", "H73": "H84 0.80", "F81": "H82 1.20", "H82": "F83 1.08, F81 1.20", "F83": "H82 1.08", "H84": "H73 0.80"}, "hirshfeld_charges_e": {"Ge49": 0.18, "H73": 0.0, "F81": -0.27, "H82": 0.08, "F83": -0.26, "H84": 0.04}, "gap_eV": {"r²SCAN+rVV10": 1.28, "HSE06-D3(BJ)": 1.66}, "dipole_e_Å": -0.16}, {"state": "the path's end", "is": "a minimum", "energy_eV": -0.99, "lengths_Å": {"Ge49–F81": 1.82, "F83–H82": 0.95, "H73–H84": 0.75, "F81–H82": 1.6, "F83–H84": 3.85, "Ge49–H73": 4.05}, "stiff_vibrations_per_cm": [2093, 3487, 4355], "bonded_neighbours_Å": {"Ge49": "F81 1.82, Ge41 2.44, Ge42 2.45, Ge52 2.51", "H73": "H84 0.75", "F81": "Ge49 1.82", "H82": "F83 0.95", "F83": "H82 0.95", "H84": "H73 0.75"}, "hirshfeld_charges_e": {"Ge49": 0.18, "H73": -0.01, "F81": -0.2, "H82": 0.13, "F83": -0.21, "H84": -0.01}, "gap_eV": {"r²SCAN+rVV10": 1.4, "HSE06-D3(BJ)": 1.76}, "dipole_e_Å": -0.21}, {"state": "the surface after the step", "is": "a minimum", "lengths_Å": {"Ge49–F81": 1.77}, "stiff_vibrations_per_cm": [2090], "bonded_neighbours_Å": {"Ge49": "F81 1.77, Ge42 2.45, Ge41 2.45, Ge52 2.51", "F81": "Ge49 1.77"}, "hirshfeld_charges_e": {"Ge49": 0.18, "F81": -0.26}, "gap_eV": {"r²SCAN+rVV10": 1.39, "HSE06-D3(BJ)": 1.75}, "band_edges_from_the_vacuum_eV": {"r²SCAN+rVV10": {"highest_filled": -5.22, "lowest_empty": -3.83}, "HSE06-D3(BJ)": {"highest_filled": -5.42, "lowest_empty": -3.67}}, "dipole_e_Å": -0.24}, {"state": "the first leaving gas", "is": "a molecule of HF", "lengths_Å": {"F83–H82": 0.92}, "stiff_vibrations_per_cm": [4059], "bonded_neighbours_Å": {"H82": "F83 0.92", "F83": "H82 0.92"}, "hirshfeld_charges_e": {"H82": 0.22, "F83": -0.22}, "homo_lumo_gap_eV": {"r²SCAN+rVV10": 9.71, "HSE06-D3(BJ)": 10.73}}, {"state": "the second leaving gas", "is": "a molecule of H₂", "lengths_Å": {"H73–H84": 0.74}, "stiff_vibrations_per_cm": [4381], "bonded_neighbours_Å": {"H73": "H84 0.74", "H84": "H73 0.74"}, "hirshfeld_charges_e": {"H73": 0.0, "H84": 0.0}, "homo_lumo_gap_eV": {"r²SCAN+rVV10": 10.86, "HSE06-D3(BJ)": 11.46}}]}, "structures": {"about": "Positions in Å of the reacting groups and the atoms that hold them, with the vacuum along +z. The minima and saddles are r²SCAN+rVV10's. The slab is periodic in its plane, so two bonded atoms may be printed a cell apart.", "the path's start": "Ge41 4.31 4.15 14.02; Ge42 7.17 7.01 14.04; Ge49 6.24 5.07 15.22; Ge52 8.00 3.31 15.26; H73 5.93 5.34 16.74; F81 5.62 8.61 16.55; H82 4.97 8.03 16.90; F83 4.07 6.69 17.34; H84 4.71 6.03 17.09", "the saddle": "Ge41 4.25 4.11 13.97; Ge42 7.19 7.08 13.99; Ge49 6.22 5.09 14.97; Ge52 7.99 3.32 15.26; H73 5.94 5.30 16.97; F81 4.41 7.13 15.29; H82 3.82 6.38 16.02; F83 3.42 5.60 16.65; H84 5.15 5.34 16.90", "the path's end": "Ge41 4.28 4.15 14.00; Ge42 7.17 7.05 14.01; Ge49 6.21 5.11 15.15; Ge52 7.99 3.34 15.28; H73 5.57 2.57 18.24; F81 5.67 5.56 16.83; H82 4.08 5.76 16.81; F83 3.16 5.84 16.60; H84 5.61 3.31 18.15"}, "run_times": ["search for the step's paths with the learned potential PET-MAD and D3(BJ) (84 atoms): 1,738 s on 16 vCPUs (AMD EPYC).", "starts for a second search with the learned potential PET-MAD and D3(BJ) (84 atoms): 300 s on 8 vCPUs (AMD EPYC).", "searches for saddles and their ends with a learned potential, and not DFT (84 atoms): 32 s on one shared H100.", "single points on a second search's paths with the learned potential PET-MAD and D3(BJ) (84 atoms): 65 s on 4 vCPUs (AMD EPYC).", "search for the lowest product with the learned potential PET-MAD and D3(BJ), 2 runs (82 to 84 atoms): 79 to 83 s each on 16 vCPUs (AMD EPYC).", "first guesses at the step's saddles with the learned potential PET-MAD and D3(BJ) (82 atoms): 151 s on 16 vCPUs (Intel Xeon).", "relaxations with a learned potential, and not DFT (80 atoms): 15 s on one shared H100.", "checks of the proposed structures with the learned potential PET-MAD and D3(BJ) (82 atoms): 28 s on 8 vCPUs (AMD EPYC).", "single points of a molecule or a capped cluster in HSE06-D3(BJ), ωB97M-V, r²SCAN+rVV10, in a triple-zeta basis, in PySCF, 8 runs (2 to 18 atoms): 5 to 147 s each on 8 vCPUs (AMD EPYC).", "CCSD(T) of a molecule or a capped cluster in a triple-zeta basis, with MP2 in a quadruple-zeta one, in PySCF, 5 runs (14 to 18 atoms): 367 to 2,598 s each on 16 vCPUs (AMD EPYC).", "CCSD(T) of a molecule or a capped cluster in a triple-zeta basis, with MP2 in a quadruple-zeta one, in PySCF, 3 runs (2 atoms): 4 to 10 s each on 8 vCPUs (AMD EPYC)."]}